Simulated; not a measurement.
{"formula": "CaCuPtO4", "space_group": "Imma", "property": "a calculation that gave no result", "of": {"calculation": "magnetocrystalline anisotropy", "settings": {"functional": "r2SCAN", "self-consistent": false}}, "method": {"name": "magnetocrystalline anisotropy, for the crystal as relaxed in r²SCAN+U (U = 3 eV on Cu)", "program": "dft"}, "notes": ["The remaining notes are on the crystal's structure and ground state.", "In our tests on ten oxides and oxychlorides of divalent Cu, the gap in r²SCAN with a U missed measured ones by 0.4 eV on average, and was from 1.0 too narrow to 0.4 too wide.", "r²SCAN+U can choose the wrong magnetic order, or give one to a crystal that really has none.", "Where Cu is beyond divalent, the gap and the moments can be false: r²SCAN with a U gave both to LaCuO₃, whose films are paramagnetic metals (Wang et al., arXiv:2504.07369, 2025)."], "structure": {"cell": {"a": 5.949, "b": 6.248, "c": 9.541}, "sites": [["Ca", "4e", 0, 0.25, 0.6545], ["Cu", "4c", 0.25, 0.25, 0.25], ["Pt", "4a", 0, 0, 0], ["O", "8h", 0, 0.0407, 0.2111], ["O", "8i", 0.215, 0.25, 0.9914]], "relaxed_in": "r²SCAN+U (U = 3 eV on Cu)", "starting_structure": "a calculated one from the Alexandria database"}, "ground_state": {"method": "r²SCAN+U", "program": "dft", "energy_above_hull_meV_per_atom": 75, "magnetic_order": "antiferromagnetic"}, "notes_on_the_results": {"notes": ["The anisotropy is not settled, since the spins' response to spin–orbit coupling comes out unstable. An unstable response may be the method's fault, or the calculated collinear order may be no minimum."]}, "run_times": {"this_calculation": ["r²SCAN single point with force-theorem magnetic anisotropy, stopped by an error, 3 runs (28 atoms, 30 k-points, spin-polarised): 73 s to 2.1 min each on 16 vCPUs (AMD EPYC), summing to 4.5 min."]}}